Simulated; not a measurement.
{"formula": "Cs2ThIBr5", "space_group": "I4mm", "property": "orbital make-up of the electronic states", "method": {"name": "r²SCAN+rVV10, with Löwdin's projections of the states", "program": "our DFT code", "known_error": "In our tests on 61 crystals, our DFT code and VASP agreed within 0.05 eV on a centre and 1 point on a share nine times in ten, but another choice of orbitals often changes a share by 10 to 60% of itself, and typically moves a centre by 0.1 eV, or by 0.3 for an early metal's d and 0.7 for a metal's p."}, "notes": ["Our DFT code projects the states on free atoms' orbitals, made orthogonal by Löwdin's method, and our own script averages over energy, so counts and shares are approximate.", "A shell's centre is the mean energy of the middle 80% of its filled states, over all its element's atoms, and its marks are the means around their 10% and 90% points. Its count includes its share of the bonds, so a formally empty shell has one too.", "Energies are from the valence-band top, and states are counted down to −12 eV, or −17 for Cs 5p, Th 6d, I 5p and Br 4p. A shell may have gaps between its marks, so its centre is a mean and needn't be a level. Weight in a distant band can pull a mark far out, and the centre too.", "The shares of the highest filled and the lowest empty state are means over any states that are degenerate with them. Those within 0.3 eV can differ, since a flatter band nearby can outweigh that state.", "In reality the 5f states of Th are much changed by spin–orbit coupling and by correlation, which are left out, so their figures are only a rough guide.", "The rest of the states lies in shells that aren't named, such as most elements' outer s, or in no orbital, as between the atoms. Most metals' empty p shells aren't projected on, so their neighbours' counts and shares take in part of that weight.", "The empty d shell of Cs isn't projected on, so the other atoms' shares take in part of that weight.", "The d shell of Th is wide enough to take in part of the neighbours' states, so its weight in the filled states can be too high.", "The f shell of Th is empty in the free atom, so its count is mixed in from other states, and its weight in the filled states depends much on the projection.", "r²SCAN puts the empty f levels of Th too low, so their share of the lowest empty states can be too high.", "These states are calculated without spin–orbit coupling, which would split Br 4p, Cs 5p, I 5p, Th 5f and Th 6d.", "The remaining notes are on the crystal's structure and ground state.", "The gap of a halide in r²SCAN+rVV10 is typically 25 to 35% too narrow, by our tests.", "With spin–orbit coupling a gap in r²SCAN+rVV10 is usually too narrow, so it needn't be nearer the real one than the gap without."], "structure": {"cell": {"a": 7.937, "c": 11.389}, "sites": [["Cs", "4b", 0, 0.5, 0], ["Th", "2a", 0, 0, 0.2481], ["I", "2a", 0, 0, 0.5178], ["Br", "2a", 0, 0, -0.0007], ["Br", "8c", 0.2518, 0.2518, 0.2543]], "relaxed_in": "r²SCAN+rVV10", "starting_structure": "a calculated one from the Alexandria database"}, "values": {"filled_shells": {"Cs 5p": {"electrons_per_atom": 6.0, "centre_eV": -7.03, "lower_mark_eV": -7.1, "upper_mark_eV": -7.0}, "Th 6d": {"electrons_per_atom": 2.2, "centre_eV": null, "lower_mark_eV": null, "upper_mark_eV": -1.4}, "Th 5f": {"electrons_per_atom": 0.7, "centre_eV": -1.01, "lower_mark_eV": -1.7, "upper_mark_eV": -0.4}, "I 5p": {"electrons_per_atom": 5.4, "centre_eV": -0.76, "lower_mark_eV": -2.1, "upper_mark_eV": -0.2}, "Br 4p": {"electrons_per_atom": 5.4, "centre_eV": -1.52, "lower_mark_eV": -2.5, "upper_mark_eV": -0.7}}, "shares_within_0.3_eV_of_the_valence_band_top_percent": {"I 5p": 60, "Br 4p": 35, "Th 5f": 2, "Th 6d": 1, "the rest": 2}, "shares_within_0.3_eV_of_the_conduction_band_bottom_percent": {"Th 5f": 87, "Th 6d": 6, "Br 4p": 2, "I 5p": 1, "the rest": 3}, "shares_of_the_highest_filled_state_percent": {"I 5p": 63, "Br 4p": 35, "Th 5f": 1, "the rest": 1}, "shares_of_the_lowest_empty_state_percent": {"Th 5f": 95, "the rest": 4}}, "ground_state": {"method": "r²SCAN+rVV10", "program": "our DFT code", "energy_above_hull_meV_per_atom": 8, "magnetic_order": "none"}, "notes_on_the_results": {"notes": ["Part of Th 6d lies far down, among the s bands, which pull its lower mark down to −13.3 eV, and can pull its centre too, which comes out at −3.31 eV, so neither is given as a value.", "The highest energy at which Cs 5p holds most of the states is −6.93 eV, and the next band begins 3.80 eV above that."]}, "run_times": {"this_property": ["Our DFT code, r²SCAN+rVV10 single point with density of states (9 atoms, 5×5×5 k-mesh, 10×10×10 k-mesh for the density of states): 33 s on 16 vCPUs (Intel Xeon)."]}}